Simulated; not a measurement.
{"formula": "LiAcPuO6", "space_group": "P312", "property": "orbital make-up of the electronic states", "method": {"name": "r²SCAN, with Löwdin's projections of the states", "program": "our DFT code", "known_error": "In our tests on 61 crystals, our DFT code and VASP agreed within 0.05 eV on a centre and 1 point on a share nine times in ten, but another choice of orbitals often changes a share by 10 to 60% of itself, and typically moves a centre by 0.1 eV, or by 0.3 for an early metal's d and 0.7 for a metal's p."}, "notes": ["Our DFT code projects the states on free atoms' orbitals, made orthogonal by Löwdin's method, and our own script averages over energy, so counts and shares are approximate.", "A shell's centre is the mean energy of the middle 80% of its filled states, over all its element's atoms, and its marks are the means around their 10% and 90% points. Its count includes its share of the bonds, so a formally empty shell has one too.", "What a shell has below the lowest energy that is counted, as in the 2s bands of N, O and F, is left out, so its count can be short.", "Energies are from the valence-band top, and states are counted down to −12 eV. A shell may have gaps between its marks, so its centre is a mean and needn't be a level. Weight in a distant band can pull a mark far out, and the centre too.", "In reality the 5f states of Pu are much changed by spin–orbit coupling and by correlation, which are left out, so their figures are only a rough guide.", "The shares of the highest filled and the lowest empty state are means over any states that are degenerate with them. Those within 0.3 eV can differ, since a flatter band nearby can outweigh that state.", "The rest of the states lies in shells that aren't named, such as most elements' outer s, or in no orbital, as between the atoms. Most metals' empty p shells aren't projected on, so their neighbours' counts and shares take in part of that weight.", "The d shells of Ac and Pu are wide enough to take in part of the neighbours' states, so their weight in the filled states can be too high.", "The f shell of Ac is empty in the free atom, so its count is mixed in from other states, and its weight in the filled states depends much on the projection.", "The remaining notes are on the crystal's structure and ground state.", "The ground state's two gaps alone don't show whether spin–orbit coupling has inverted the bands.", "Where empty 5f levels set the gap, that in r²SCAN can be far narrower than a hybrid functional's, and we haven't tested it against measurement.", "With spin–orbit coupling a gap in r²SCAN is usually too narrow, unless the bands are inverted, so it needn't be nearer the real one than the gap without."], "structure": {"cell": {"a": 5.34, "c": 5.359}, "sites": [["Li", "1a", 0, 0, 0], ["Ac", "1d", "1/3", "2/3", 0.5], ["Pu", "1e", "2/3", "1/3", 0], ["O", "6l", 0.3548, 0.0474, 0.2093]], "relaxed_in": "r²SCAN", "starting_structure": "a calculated one from the Alexandria database"}, "values": {"filled_shells": {"Ac 6d": {"electrons_per_atom": 0.9, "centre_eV": -2.71, "lower_mark_eV": -4.0, "upper_mark_eV": -0.8}, "Ac 5f": {"electrons_per_atom": 0.4, "centre_eV": -2.02, "lower_mark_eV": -3.7, "upper_mark_eV": -0.6}, "Pu 6d": {"electrons_per_atom": 1.7, "centre_eV": -3.6, "lower_mark_eV": -4.0, "upper_mark_eV": -2.7}, "Pu 5f": {"electrons_per_atom": 4.7, "centre_eV": -2.45, "lower_mark_eV": -3.4, "upper_mark_eV": -0.8}, "O 2p": {"electrons_per_atom": 4.5, "centre_eV": -2.2, "lower_mark_eV": -3.8, "upper_mark_eV": -0.5}}, "shares_within_0.3_eV_of_the_valence_band_top_percent": {"O 2p": 83, "Pu 5f": 9, "Ac 5f": 1, "the rest": 7}, "shares_within_0.3_eV_of_the_conduction_band_bottom_percent": {"Pu 5f": 94, "O 2p": 4, "the rest": 1}, "shares_of_the_highest_filled_state_percent": {"O 2p": 83, "Pu 5f": 10, "the rest": 7}, "shares_of_the_lowest_empty_state_percent": {"Pu 5f": 96, "O 2p": 2, "the rest": 1}}, "ground_state": {"method": "r²SCAN", "program": "our DFT code", "energy_above_hull_meV_per_atom": 138, "magnetic_order": "none"}, "run_times": {"this_property": ["Our DFT code, r²SCAN single point with density of states (9 atoms, 294 k-points, 1,584-point k-mesh for the density of states): 9 s on 16 vCPUs (AMD EPYC)."]}}